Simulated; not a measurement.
{"formula": "NaCuPuTe3", "space_group": "Cmcm", "property": "effective masses", "method": {"name": "r²SCAN+rVV10 without spin–orbit coupling or phonons, as the bare bands' conductivity masses, averaged over each edge's carriers at 300 K", "program": "The DFT code and BoltzTraP2 26.3.1"}, "notes": ["A carrier's mass is the harmonic mean over directions.", "The distance to the next band is the least at one k-point, among the states within 0.1 eV of the edge.", "The masses are averaged over magnetic domains.", "The moments are held in their order, which a real crystal may have lost at 300 K. Another order, even of nearly the same energy, can halve or double a heavy mass.", "Values are capped at 50 mₑ. A heavier mass is only rough, and the interpolation's noise can make it far too light.", "The magnetic cell is 4 times as large as the crystal's primitive cell. That folds the bands, so the next band can be the same one, brought from another wavevector.", "In reality an actinide's 5f bands are much changed by spin–orbit coupling and by correlation, which are left out, so the figures for any edge that is made of them are only a rough guide.", "The remaining notes are on the crystal's structure and ground state.", "A partly filled 5f shell has several states in r²SCAN, and a calculation can end in one that is up to 0.1 eV per atom above the lowest, with another gap and another ranking of the magnetic orders.", "Spin–orbit coupling, which is left out, splits the 5f bands of plutonium, and may change the band gap markedly.", "r²SCAN+rVV10 can choose the wrong magnetic order, or give one to a crystal that really has none."], "caution": "Some of these results are doubtful; see the notes after them.", "structure": {"cell": {"a": 4.292, "b": 14.331, "c": 11.298}, "sites": [["Na", "4c", 0, 0.2411, 0.25], ["Cu", "4c", 0, 0.5257, 0.25], ["Pu", "4a", 0, 0, 0], ["Te", "4c", 0, 0.9174, 0.25], ["Te", "8f", 0, 0.3607, 0.5715]], "relaxed_in": "r²SCAN+rVV10", "starting_structure": "a calculated one from the Alexandria database"}, "values": {"electron_mass_mₑ": 28, "electron_masses_by_direction_mₑ": {"along c": 14, "along a": "over 50", "along b": "over 50"}, "electron_density_of_states_mass_mₑ": 16, "effective_density_of_conduction_states_at_300_K_per_cm3": 1.6e+21, "distance_to_the_next_conduction_band_of_its_spin_eV": 0.0, "hole_mass_mₑ": 3.6, "hole_masses_by_direction_mₑ": {"along c": 1.6, "along b": 6.6, "along a": 21}, "hole_density_of_states_mass_mₑ": 4.1, "effective_density_of_valence_states_at_300_K_per_cm3": 2.1e+20, "distance_to_the_next_valence_band_of_its_spin_eV": 0.02}, "ground_state": {"method": "r²SCAN+rVV10", "program": "dft", "energy_above_hull_meV_per_atom": 35, "magnetic_order": "antiferromagnetic"}, "notes_on_the_results": {"notes": ["Electrons: 13.6 mₑ along c, 57 along a and 68 along b, with a harmonic mean of 28.3. Their density-of-states mass, with all bands and valleys, is 16.2 mₑ. At the edge's own wavevector, the next band of its spin lies 0.02 eV higher. Among the states within 0.1 eV of the edge, that vertical distance falls to zero.", "HSE06 leaves no gap, so the real crystal may be a semimetal without these band edges.", "The remaining notes are on the crystal's structure and ground state.", "The ground state's moments on plutonium are the spins alone, without the orbital moments that spin–orbit coupling brings. The real moments on plutonium, and their order, may be quite different, or they may vanish.", "In r²SCAN+rVV10, a gap as narrow as this crystal's is often half the real one, or less."], "on_the_method": {"known_error": "We have no test on magnets or on bands as narrow as its electrons' and holes', whose masses depend strongly on the functional, and whose real carriers often hop as small polarons."}}, "run_times": {"this_property": ["r²SCAN+rVV10 single point with band energies, 11 runs (48 atoms, 96 k-points, spin-polarised): from 9.2 min (bands at 1 k-point) to 27 min (bands at 108 k-points) on 32 vCPUs (Intel Xeon), summing to 3.6 h.", "BoltzTraP2, band interpolation and Boltzmann transport (48 atoms, 48 bands, 365 irreducible k-points): 6 s on 4 vCPUs (Intel Xeon).", "Together these used 116 vCPU-hours."]}}